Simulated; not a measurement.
{"formula": "MgZr2O5", "space_group": "Cmcm", "property": "lattice thermal conductivity", "of": {"temperature_K": 300}, "method": {"name": "the phonons' Boltzmann equation with three-phonon, four-phonon and isotope scattering, and wave-like tunnelling between branches, on forces from r²SCAN", "program": "The DFT code, phono3py 4.13 and FourPhonon 1.3, with our own scripts for the force constants", "known_error": "In our test of r²SCAN near 300 K on 44 crystals that are bonded in three dimensions, it lay typically 13% above single crystals' measured values and 50% above polycrystals', and one in ten was off by a factor of 2."}, "notes": ["The crystal is taken as perfectly ordered, and any mixing of its elements on one kind of site, as in a solid solution, would usually lower the conductivity, and greatly if their masses differ widely.", "The conductivity is a mean over directions, for the perfect lattice as it is at 0 K, whether or not that survives to this temperature.", "The force constants were fitted to the forces in 86 randomly displaced supercells, with Born charges found by perturbation theory with r²SCAN.", "The strongest bonds set the cubic forces' share, which says little of a loosely held atom.", "The carriers' medians are weighted by the heat that each mode carries, and that of the free path needn't be the product of the other two. These medians follow whichever modes still carry the heat, so more scattering can raise them.", "Branches are counted from the lowest at each wavevector.", "The phonons' mesh has 550 wavevectors, and a listed mode's share of the heat is that of all its equivalent wavevectors together. The modes nearest Γ also stand for the longer waves that the mesh misses, so their shares, and those of the lowest frequencies, depend on the mesh.", "Tunnelling between branches is in the conductivity, and is left out of the shares of the heat and of the medians.", "The grains' walls are taken to scatter every phonon. The values by axis within one grain have the bulk crystal's tunnelling.", "An element's sites are numbered in the order in which the structure lists them.", "Wavevectors q are in the reciprocal axes of the conventional cell.", "The remaining notes are on the crystal's structure and ground state.", "The gap in r²SCAN is typically 20 to 30% too narrow, by our tests."], "structure": {"cell": {"a": 3.975, "b": 10.375, "c": 10.458}, "sites": [["Mg", "4c", 0, 0.185, 0.25], ["Zr", "8f", 0, 0.1369, 0.5691], ["O", "4c", 0, 0.769, 0.25], ["O", "8f", 0, 0.0486, 0.1138], ["O", "8f", 0, 0.3048, 0.069]], "relaxed_in": "r²SCAN", "starting_structure": "a calculated one from the Open Quantum Materials Database"}, "values": {"conductivity_W_per_m_K": 9.4, "conductivity_by_axis_W_per_m_K": {"a": 10, "b": 8.1, "c": 10}, "isotopically_pure_conductivity_W_per_m_K": 9.5, "conductivity_in_100_nm_grains_W_per_m_K": 5.1, "conductivity_by_axis_within_one_100_nm_grain_W_per_m_K": {"a": 6.2, "b": 4.5, "c": 4.6}, "frequency_below_which_heat_is_carried_in_100_nm_grains_cm-1": {"50%": 91, "90%": 299}, "percent_of_heat_by_the_lowest_three_branches_in_100_nm_grains": 58, "lattice_thermal_diffusivity_mm2_per_s": 4.0, "isochoric_heat_capacity_MJ_per_m3_K": 2.34, "heat_carriers": {"median_free_path_nm": 73, "median_speed_km_per_s": 3.6, "median_lifetime_ps": 19, "percent_of_heat_capacity_that_carries_half_the_heat": 0.52}, "frequency_below_which_heat_is_carried_cm-1": {"50%": 59, "90%": 185}, "percent_of_heat_by_frequency_cm-1": {"0 to 50": 39, "50 to 100": 36, "100 to 150": 11, "150 to 200": 5, "200 to 250": 2, "250 to 300": 2, "300 to 350": 1, "over 350": 4}, "percent_of_heat_by_branch": {"1": 32, "2": 30, "3": 14, "4": 5, "5": 4, "6": 1, "7 to 48": 14}, "modes_that_carry_the_most_heat": [{"branch": 2, "at": "q = (0, 0, 1/5)", "equivalent_wavevectors": 2, "frequency_cm-1": 27, "speed_km_per_s": 4.1, "lifetime_ps": 300, "percent_of_heat": 6.8}, {"branch": 1, "at": "q = (0, 1/5, 1/5)", "equivalent_wavevectors": 4, "frequency_cm-1": 32, "speed_km_per_s": 3.7, "lifetime_ps": 160, "percent_of_heat": 5.3}, {"branch": 2, "at": "q = (1/11, 0, 0)", "equivalent_wavevectors": 2, "frequency_cm-1": 32, "speed_km_per_s": 4.0, "lifetime_ps": 150, "percent_of_heat": 3.9}, {"branch": 1, "at": "q = (1/11, 0, 0)", "equivalent_wavevectors": 2, "frequency_cm-1": 22, "speed_km_per_s": 3.1, "lifetime_ps": 250, "percent_of_heat": 3.9}, {"branch": 3, "at": "q = (0, 1/5, 0)", "equivalent_wavevectors": 2, "frequency_cm-1": 50, "speed_km_per_s": 7.7, "lifetime_ps": 39, "percent_of_heat": 3.1}, {"branch": 1, "at": "q = (0, 1/5, 0)", "equivalent_wavevectors": 2, "frequency_cm-1": 17, "speed_km_per_s": 2.7, "lifetime_ps": 320, "percent_of_heat": 3.0}, {"branch": 2, "at": "q = (0, 1/5, 1/5)", "equivalent_wavevectors": 4, "frequency_cm-1": 40, "speed_km_per_s": 4.2, "lifetime_ps": 70, "percent_of_heat": 2.9}, {"branch": 2, "at": "q = (1/11, 1/5, 1/5)", "equivalent_wavevectors": 8, "frequency_cm-1": 48, "speed_km_per_s": 3.9, "lifetime_ps": 29, "percent_of_heat": 2.0}], "heat_capacity_weighted_anharmonic_linewidth_percent_of_frequency": 2.6, "cubic_forces_at_classical_thermal_displacements_percent_of_harmonic": 14, "four_phonon_percent_of_heat_carrying_phonons_scattering": 8, "tunnelling_percent_of_conductivity": 5}, "ground_state": {"method": "r²SCAN", "program": "dft", "energy_above_hull_meV_per_atom": 54, "magnetic_order": "none"}, "notes_on_the_results": {"notes": ["The conductivity would be 10% higher without four-phonon scattering, and unchanged in the relaxation-time approximation.", "Our own correction for the longest sound waves, which phono3py's mesh samples poorly, gives 17% of the conductivity.", "Tunnelling isn't calculated again for the mean values without four-phonon scattering, with one isotope of each element and in grains, but is held at 0.45 W/(m K).", "By the fitted force constants, the lowest optical mode at Γ is 83 cm⁻¹, moving the atoms mostly along b, with 72% of its kinetic energy on Zr and 27% on O (15% on O3 and 11% on O2); and the lowest mode of the waves that double the cell, at q = (0, 0, 1/2), is 54 cm⁻¹, moving the atoms mostly along b, with 67% of its kinetic energy on Zr and 26% on O (12% on O3 and 11% on O2).", "A separate calculation of its harmonic spectrum, by frozen waves, found no imaginary mode at its own wavevectors."]}, "run_times": {"this_property": ["Drawing of randomly displaced supercells: 2 s on 4 vCPUs (AMD EPYC).", "r²SCAN single point, 20 runs: from 15 s (80 atoms, 2 k-points) to 26 s (48 atoms, 2×2×2 k-mesh) on 4 vCPUs (AMD EPYC), summing to 6.8 min.", "r²SCAN single point, 70 runs: from 7 s (80 atoms, 3 k-points) to 27 s (80 atoms, 12 k-points) on 16 vCPUs (AMD EPYC), summing to 15 min.", "r²SCAN DFPT permittivity and Born charges with their ground state (16 atoms, 48 k-points, further k-points of its own for the field's response): 8 s on 16 vCPUs (AMD EPYC).", "phono3py and FourPhonon, phonon Boltzmann transport with three-phonon scattering and randomly sampled four-phonon processes, after a fit of force constants to given forces (16 atoms, 550 three-phonon q-points): 4.2 min on 16 vCPUs (AMD EPYC).", "Together these used 5.7 vCPU-hours."]}}